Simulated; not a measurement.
{"formula": "Fe4Al3Ge", "space_group": "P4/mmm", "property": "relaxed structure and formation energy", "method": {"name": "r²SCAN", "program": "dft", "known_error": "On magnetic metals in our tests, it missed measured formation enthalpies by 0.08 eV per atom and volumes by 2% on average. Its competing phases and elements may have used one too. Put on one zero, their energies agreed within 0.13 meV per atom in nine of ten, but about one magnetic run in fifty ended in another state."}, "notes": ["A learned potential took the relaxation's first steps, and DFT finished it. No distortion of lower symmetry was looked for, except any that an order of spins or orbitals brings, so the crystal may be unstable against one.", "The hull is built from a list of measured and predicted phases of these elements, in the same method. Most of those were relaxed by a learned potential and then loosely by DFT, which in a few left the potential's cell as it was.", "In our tests the cohesive energies of 22 transition metals missed by 0.4 eV per atom on average, and a compound carries its elements' errors in proportion.", "The states at the Fermi level are averaged over about 0.1 eV.", "A label such as Fe1 counts that element's sites, in the structure's order.", "The formation energy is relative to ferromagnetic bcc Fe, fcc Al and diamond Ge.", "r²SCAN puts the magnetic metals Cr, Fe and Co too low in energy beside many of their compounds, so one that has been made can seem unstable, most of all where that element is among its competing phases. In our tests, the formation energies of CoSb, Co₂P, Zr₂Co, HfCo₂, FeGe, FeSi and Cr₃Si lay about 0.1 to 0.2 eV per atom above measured ones, but those of Pt's alloys with Cr or Fe (CrPt₃, FePt, FePt₃ and Fe₃Pt) lay about as far below.", "r²SCAN can give a metal moments that are too large, or that the real one lacks, and can choose the wrong order."], "caution": "Some of these results are doubtful; see the notes after them.", "values": {"formation_energy_eV_per_atom": -0.08, "energy_above_hull_meV_per_atom": 127, "cohesive_energy_eV_per_atom": 4.24, "band_gap_eV": 0.0, "states_at_fermi_level_per_eV_per_atom": 0.63, "unenhanced_sommerfeld_coefficient_mJ_per_K2_per_mol_of_atoms": 1.49, "density_g_per_cm3": 6.35, "volume_Å3_per_atom": 12.32, "magnetic_order": "antiferromagnetic", "kind_of_order_is_decided_in_this_method": true, "net_moment_μB_per_formula_unit": 0.0, "dimensions_of_bonding": 3, "is_polar": false, "nearest_neighbours_Å": {"Fe–Ge": 2.47, "Fe–Al": 2.53}, "neighbours": {"Fe1": "8 Al (4 at 2.53 and 4 at 2.54 Å) and 6 Fe (4 at 2.91 and 2 at 2.97 Å)", "Fe2": "4 Ge at 2.47 Å, 4 Al at 2.54 Å and 6 Fe (1 at 2.74, 4 at 2.91 and 1 at 2.97 Å)", "Al1": "8 Fe at 2.54 Å and 6 Al (4 at 2.91 and 2 at 2.97 Å)", "Al2": "8 Fe (4 at 2.53 and 4 at 2.54 Å), 1 Ge at 2.86 Å and 5 Al (4 at 2.91 and 1 at 2.97 Å)", "Ge": "8 Fe at 2.47 Å, 2 Al at 2.86 Å and 4 Ge at 2.91 Å"}, "lowest_mixture_of_other_formulas": [{"formula": "Fe2Al", "space_group": "P-3m1", "share_of_atoms": 0.525, "formation_energy_eV_per_atom": -0.227, "structure_is_from": "Alexandria"}, {"formula": "Fe3Al4", "space_group": "C2/m", "share_of_atoms": 0.35, "formation_energy_eV_per_atom": -0.251, "structure_is_by_analogy": true}, {"formula": "Ge", "share_of_atoms": 0.125}], "energy_above_that_mixture_meV_per_atom": 127}, "structure": {"cell": {"a": 2.907, "c": 11.659}, "sites": [["Fe", "2g", 0, 0, 0.1275], ["Fe", "2g", 0, 0, 0.3824], ["Al", "1c", 0.5, 0.5, 0], ["Al", "2h", 0.5, 0.5, 0.2543], ["Ge", "1d", 0.5, 0.5, 0.5]], "relaxed_in": "r²SCAN", "before_relaxation": {"source": "a calculated one from the Alexandria database", "space_group": "P4/mmm", "cell": {"a": 2.877, "c": 11.442}, "sites": [["Fe", "2g", 0, 0, 0.1247], ["Fe", "2g", 0, 0, 0.38], ["Al", "1c", 0.5, 0.5, 0], ["Al", "2h", 0.5, 0.5, 0.2498], ["Ge", "1d", 0.5, 0.5, 0.5]]}}, "notes_on_the_results": {"notes": ["Another structure of this formula, one from our own calculations in space group I4/mmm, lies 21 meV per atom below the crystal. That structure has a formation energy of −0.101 eV per atom and 12.3 Å³ per atom, and is listed with 8 atoms in its primitive cell. On its own mesh of k-points, that structure's gap is zero in r²SCAN.", "The relaxed crystal is itself among the listed phases, one from Alexandria.", "In its magnetic order, a distortion strains the crystal by up to 2.2%, which is averaged out in the structure that is given."]}, "run_times": {"relaxation_and_ground_state": ["The learned potential PET-OMat, first guess at the structure, which DFT may not use (8 atoms): 13 s on 4 vCPUs (AMD EPYC).", "r²SCAN single point, 23 runs: from 4 s (8 atoms, 98 k-points, spin-polarised) to 51 s (8 atoms, 484 k-points, spin-polarised, light settings) on 4 vCPUs, summing to 7.2 min.", "r²SCAN single point, 10 runs (spin-polarised, light settings): from 5 s to 38 s (both of those: 16 atoms, 256 k-points) on 16 vCPUs, summing to 2.7 min.", "r²SCAN single point, 6 runs (spin-polarised): from 3 s (8 atoms, 484 k-points, light settings) to 4 s (16 atoms, 432 k-points) on one H100 GPU, summing to 19 s.", "r²SCAN relaxation, 4 runs (spin-polarised): from 4 s (8 atoms, 392 k-points, 6 steps) to 5 s (16 atoms, 200 k-points, 8 steps) on one H100 GPU, summing to 18 s.", "r²SCAN relaxation (8 atoms, 392 k-points, spin-polarised, 2 steps): 17 s on 4 vCPUs (AMD EPYC 9R05).", "r²SCAN relaxation, 5 runs (spin-polarised): from 24 s (8 atoms, 864 k-points, 5 steps) to 51 s (16 atoms, 196 k-points, 7 steps) on 16 vCPUs (Intel Xeon), summing to 3.0 min.", "r²SCAN single point, with its SCF unconverged (16 atoms, 256 k-points, spin-polarised, light settings): 6.4 min on 4 vCPUs (Intel Xeon Platinum 8375C).", "r²SCAN single point, 2 runs (16 atoms, 256 k-points, spin-polarised, light settings): 5 to 71 s each on one H100 GPU.", "r²SCAN single point, 2 runs (16 atoms, 256 k-points, spin-polarised, light settings): 47 to 64 s each on 4 vCPUs.", "r²SCAN single point, 5 runs (16 atoms, 256 k-points, spin-polarised, light settings): 20 s to 5.7 min each on 16 vCPUs, summing to 13 min.", "r²SCAN single point with band energies (16 atoms, 432 k-points, bands at 199 k-points, spin-polarised): 4 s on one H100 GPU.", "Together these used 6.0 vCPU-hours and 1.9 min of an H100."]}}